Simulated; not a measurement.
{"material": "amorphous La₁O₁.₂₉N₀.₁₄ on monolayer MoS₂", "family": "amorphous insulators on monolayer channels", "design": {"channel": "MoS2", "host": "La", "guest": null, "share": 0.2, "nitrogen": 0.1}, "what": "one periodic stack of amorphous La₁O₁.₂₉N₀.₁₄ and monolayer MoS₂, with two interfaces", "formula": "La40Mo12H8N6O55S24", "method": "A stack is periodic, with one perfect trigonal prismatic sheet of 12 formula units between the two faces of a film of the insulator. The film was melted and quenched alone by the learned potential PET-MAD, with every mass set to 25 u, and four hydrogens on each face, which extra anions balance (two H₂O in an oxide). Restraints kept it within 21 Å, the anions apart, and each hydrogen on an anion near its face. That potential, with D3's dispersion, laid the sheet on the film and set the stack's height. Then r²SCAN+rVV10 relaxed its atoms for up to about eight steps at Γ, and r²SCAN at one other k-point lined up the sheet and the film's middle by the potentials at their atoms. The insulator's edges are medians over 6 cells of the glass alone, which PET-MAD quenched and r²SCAN relaxed. They are from PBE0 with 1/ε∞ of exact exchange, in one snapshot of PET-MAD's zero-point and 300 K vibrations. The sheet is cut from the 2H crystal, as r²SCAN+rVV10 relaxes that. Its edges are the free sheet's in HSE06, each moved as spin–orbit coupling moves r²SCAN's. The code is our DFT code, but for the crystal, the spin–orbit shifts and the glass's ε∞, which are VASP's.", "check_against_measurements": {"summary": "This method failed its check, against 20 barriers for holes by photoemission on MoS₂ and WS₂ of one or more layers. A change of insulator was 1.31 eV off (root mean square), where 0.5 was allowed and predicting no change gives 1.28. The values were 1.0 eV off, and the worst, one each of TiO₂ and ZnO, 2.5 eV. Three changes of channel on silica were 0.95 eV off, against 0.57. Six conduction edges by internal photoemission were from 0.4 eV too low to 1.4 eV too high. These figures are from before hydrogen was tethered to the anions in the melt. The channel's gap, which the barrier for electrons subtracts, is unchecked, as are the density, the permittivity and the bonds.", "properties": {}}, "caveats": ["The barriers rest on the dipoles of the film's faces, which the potential and the assumed amount of hydrogen set, and the standard errors leave that out. The potential feels no long-range field, and nothing keeps a film unpolarised. So a stack's barriers are for the film's middle, between faces whose own can differ by 2 eV. An insulator that is grown on a sheet may meet it quite differently, and its screening of the sheet's gap isn't included.", "A stack has a gap if r²SCAN gives it over 0.3 eV at its one k-point. The others are averaged in, and the mean is unsound if they are the majority.", "By our own rule, a cell is partly crystallised if its cations' strongest Bragg peak is over half a perfect crystal's. Glassy ones have 0.15 to 0.4 of it, and some lie between.", "The hybrid's gaps of these glasses can miss those of real films by about 2 eV either way. Silica's is 9.9 eV against a measured 8.9 (Afanas'ev and Stesmans, 2000).", "The quick quench leaves defects in some films, such as molecules of water, or silicon with under four anions."], "this_stack": {"electron_barrier_ev": null, "hole_barrier_ev": null, "r2scan_gap_at_one_k_point_ev": 0.062}, "mean_of_all_stacks": {"electron_barrier_ev": null, "hole_barrier_ev": null, "percent_with_a_gap": 0.0}, "partly_crystallised": false, "strongest_bragg_peak_of_the_cations": 0.309, "closest_pair_across_without_hydrogen": {"atoms": "S–O", "angstrom": 2.76}, "hydrogens_on_no_anion": 0, "oxygens_with_two_or_more_hydrogens": 0, "quench_ps": 15.0, "structure_from_learned_potential": {"lattice_angstrom": [[11.0, 0.0, 0.0], [-5.5, 9.526, 0.0], [0.0, 0.0, 24.677]], "sites_fractional": [["Mo", 0.1404, 0.6551, 0.0568], ["S", 0.8056, 0.321, 0.994], ["S", 0.8056, 0.3206, 0.1202], ["Mo", 0.3082, 0.9888, 0.0582], ["S", 0.9697, 0.6553, 0.995], ["S", 0.9753, 0.656, 0.1193], ["Mo", 0.1375, 0.155, 0.0591], ["S", 0.8051, 0.8243, 0.9961], ["S", 0.8041, 0.8211, 0.1205], ["Mo", 0.3057, 0.4877, 0.0586], ["S", 0.9722, 0.1541, 0.9946], ["S", 0.972, 0.157, 0.122], ["Mo", 0.4729, 0.823, 0.0582], ["S", 0.1394, 0.4858, 0.9947], ["S", 0.1377, 0.4884, 0.1206], ["Mo", 0.4722, 0.3209, 0.0584], ["S", 0.1364, 0.986, 0.9973], ["S", 0.1391, 0.9869, 0.1208], ["Mo", 0.6374, 0.6543, 0.0577], ["S", 0.3046, 0.318, 0.9966], ["S", 0.3061, 0.3214, 0.1222], ["Mo", 0.8056, 0.9905, 0.0588], ["S", 0.4723, 0.6565, 0.9954], ["S", 0.4728, 0.6562, 0.1213], ["Mo", 0.6392, 0.1551, 0.0577], ["S", 0.3078, 0.8234, 0.9944], ["S", 0.3058, 0.8215, 0.1207], ["Mo", 0.8041, 0.4869, 0.0573], ["S", 0.473, 0.1559, 0.9948], ["S", 0.4741, 0.1559, 0.1213], ["Mo", 0.9704, 0.8202, 0.0584], ["S", 0.6369, 0.4876, 0.9941], ["S", 0.6372, 0.4884, 0.1202], ["Mo", 0.9719, 0.3208, 0.0575], ["S", 0.6397, 0.9886, 0.9948], ["S", 0.6384, 0.9897, 0.1218], ["La", 0.4587, 0.2959, 0.8619], ["O", 0.3893, 0.7309, 0.4441], ["O", 0.0322, 0.9842, 0.7139], ["La", 0.3566, 0.6891, 0.7463], ["N", 0.3415, 0.676, 0.6528], ["La", 0.3715, 0.9615, 0.3178], ["La", 0.273, 0.0773, 0.4725], ["La", 0.9111, 0.3982, 0.5082], ["O", 0.1459, 0.883, 0.2763], ["La", 0.5416, 0.7512, 0.6072], ["O", 0.1648, 0.2496, 0.2987], ["O", 0.5826, 0.3126, 0.6694], ["La", 0.9759, 0.1272, 0.4661], ["La", 0.7996, 0.0514, 0.3046], ["O", 0.4043, 0.7582, 0.8566], ["O", 0.8232, 0.7526, 0.8822], ["N", 0.0063, 0.769, 0.6193], ["O", 0.1639, 0.8572, 0.5158], ["La", 0.7558, 0.717, 0.2472], ["O", 0.3533, 0.3164, 0.4496], ["La", 0.2203, 0.7677, 0.5943], ["O", 0.314, 0.4678, 0.771], ["O", 0.3211, 0.9481, 0.4112], ["O", 0.4013, 0.2517, 0.772], ["La", 0.4685, 0.3924, 0.5975], ["O", 0.7333, 0.8146, 0.3286], ["La", 0.4994, 0.7056, 0.3565], ["La", 0.679, 0.3564, 0.2905], ["O", 0.1115, 0.6491, 0.8866], ["La", 0.9175, 0.3735, 0.7359], ["La", 0.7939, 0.9733, 0.7382], ["O", 0.6897, 0.9549, 0.6579], ["La", 0.5251, 0.1241, 0.5842], ["La", 0.9183, 0.7714, 0.5296], ["O", 0.3905, 0.5285, 0.561], ["O", 0.8509, 0.2949, 0.2953], ["La", 0.1395, 0.0407, 0.6218], ["O", 0.7528, 0.9466, 0.8397], ["O", 0.7759, 0.1079, 0.4966], ["La", 0.566, 0.5022, 0.7361], ["O", 0.0525, 0.3845, 0.4412], ["O", 0.3309, 0.161, 0.5624], ["O", 0.9289, 0.1332, 0.3771], ["N", 0.4119, 0.172, 0.2862], ["O", 0.2324, 0.0911, 0.8839], ["O", 0.6183, 0.3713, 0.375], ["O", 0.6153, 0.5947, 0.6497], ["O", 0.7166, 0.5138, 0.5492], ["La", 0.0688, 0.7873, 0.7224], ["O", 0.3259, 0.9947, 0.6515], ["O", 0.5277, 0.1704, 0.4889], ["O", 0.1351, 0.5796, 0.5298], ["O", 0.8665, 0.3775, 0.8366], ["O", 0.0037, 0.9296, 0.4469], ["N", 0.3464, 0.7365, 0.266], ["O", 0.3093, 0.884, 0.7624], ["O", 0.9525, 0.9921, 0.5594], ["O", 0.3692, 0.4681, 0.8855], ["O", 0.9115, 0.9659, 0.2439], ["O", 0.0563, 0.8424, 0.8156], ["N", 0.5292, 0.5416, 0.2836], ["La", 0.1756, 0.2315, 0.743], ["O", 0.1132, 0.5659, 0.7754], ["O", 0.9854, 0.2353, 0.6815], ["O", 0.0498, 0.2941, 0.5477], ["La", 0.0661, 0.3759, 0.3472], ["La", 0.1391, 0.441, 0.8464], ["La", 0.8505, 0.1211, 0.5978], ["N", 0.015, 0.2076, 0.8137], ["La", 0.7316, 0.1457, 0.8518], ["La", 0.4813, 0.1126, 0.731], ["La", 0.384, 0.3385, 0.3432], ["O", 0.9034, 0.5992, 0.4565], ["La", 0.2777, 0.8939, 0.8525], ["La", 0.9757, 0.9815, 0.8633], ["O", 0.6282, 0.6366, 0.4264], ["La", 0.6031, 0.703, 0.858], ["O", 0.2717, 0.2999, 0.653], ["O", 0.1121, 0.622, 0.351], ["O", 0.5025, 0.1123, 0.8437], ["O", 0.8419, 0.5779, 0.739], ["O", 0.8568, 0.6372, 0.3096], ["La", 0.8825, 0.6004, 0.8395], ["La", 0.1681, 0.4392, 0.6218], ["La", 0.6111, 0.4279, 0.4598], ["La", 0.1595, 0.7101, 0.4397], ["La", 0.8134, 0.5199, 0.6358], ["La", 0.291, 0.4946, 0.4741], ["La", 0.5493, 0.9801, 0.4546], ["O", 0.0203, 0.5202, 0.6585], ["La", 0.8506, 0.7417, 0.3882], ["O", 0.8206, 0.5282, 0.219], ["O", 0.3029, 0.4891, 0.3757], ["O", 0.4797, 0.9101, 0.5567], ["O", 0.629, 0.505, 0.8285], ["La", 0.0573, 0.6544, 0.2675], ["La", 0.1547, 0.0841, 0.2446], ["O", 0.7083, 0.1342, 0.7576], ["O", 0.5778, 0.9625, 0.3568], ["O", 0.6016, 0.7309, 0.7627], ["O", 0.7776, 0.2873, 0.5893], ["H", 0.3276, 0.6355, 0.2646], ["H", 0.4586, 0.5019, 0.2521], ["H", 0.3971, 0.7755, 0.2299], ["H", 0.8117, 0.4866, 0.1839], ["H", 0.3596, 0.465, 0.9243], ["H", 0.3626, 0.7154, 0.891], ["H", 0.0996, 0.6415, 0.9252], ["H", 0.2316, 0.096, 0.9231]]}, "structure_after_r2scan": {"lattice_angstrom": [[11.0, 0.0, 0.0], [-5.5, 9.526, 0.0], [0.0, 0.0, 24.677]], "sites_fractional": [["Mo", 0.0831, 0.6495, 0.0572], ["S", 0.7466, 0.3127, 0.9953], ["S", 0.7464, 0.3132, 0.121], ["Mo", 0.249, 0.9843, 0.0584], ["S", 0.9145, 0.6475, 0.9936], ["S", 0.9184, 0.6539, 0.1183], ["Mo", 0.0783, 0.1482, 0.0596], ["S", 0.7436, 0.8151, 0.9946], ["S", 0.747, 0.8138, 0.1207], ["Mo", 0.2466, 0.4809, 0.0605], ["S", 0.9132, 0.1477, 0.9954], ["S", 0.9125, 0.1478, 0.1228], ["Mo", 0.4149, 0.8167, 0.0599], ["S", 0.0814, 0.4773, 0.9964], ["S", 0.0794, 0.4833, 0.1224], ["Mo", 0.4152, 0.3145, 0.0598], ["S", 0.0797, 0.9836, 0.9955], ["S", 0.078, 0.9787, 0.1205], ["Mo", 0.5799, 0.6476, 0.0583], ["S", 0.2459, 0.3132, 0.9978], ["S", 0.2469, 0.3131, 0.1235], ["Mo", 0.7469, 0.9821, 0.059], ["S", 0.4116, 0.6489, 0.9971], ["S", 0.4152, 0.6487, 0.1227], ["Mo", 0.5784, 0.147, 0.0591], ["S", 0.2521, 0.8202, 0.9959], ["S", 0.2464, 0.8162, 0.1219], ["Mo", 0.7487, 0.4823, 0.0578], ["S", 0.4162, 0.151, 0.9959], ["S", 0.4132, 0.1478, 0.1232], ["Mo", 0.9119, 0.8145, 0.0562], ["S", 0.581, 0.4805, 0.9955], ["S", 0.5834, 0.4831, 0.122], ["Mo", 0.9141, 0.3136, 0.059], ["S", 0.5804, 0.982, 0.9957], ["S", 0.5813, 0.9824, 0.123], ["La", 0.4722, 0.2974, 0.8613], ["O", 0.4192, 0.735, 0.4458], ["O", 0.0356, 0.9871, 0.7308], ["La", 0.3938, 0.6941, 0.7452], ["N", 0.3672, 0.685, 0.651], ["La", 0.3687, 0.9429, 0.317], ["La", 0.2964, 0.0785, 0.477], ["La", 0.9269, 0.4057, 0.508], ["O", 0.1306, 0.8729, 0.276], ["La", 0.5618, 0.7534, 0.6034], ["O", 0.16, 0.2342, 0.302], ["O", 0.5985, 0.3031, 0.6644], ["La", 0.9916, 0.1309, 0.4651], ["La", 0.8104, 0.0558, 0.3037], ["O", 0.4287, 0.7527, 0.8606], ["O", 0.8628, 0.7725, 0.8802], ["N", 0.0225, 0.7745, 0.6168], ["O", 0.1768, 0.8493, 0.512], ["La", 0.7668, 0.7163, 0.2482], ["O", 0.3757, 0.3197, 0.455], ["La", 0.2455, 0.7822, 0.593], ["O", 0.3374, 0.4727, 0.7756], ["O", 0.3456, 0.9514, 0.4124], ["O", 0.4264, 0.256, 0.7715], ["La", 0.4838, 0.3863, 0.5964], ["O", 0.7618, 0.8229, 0.3279], ["La", 0.5304, 0.7027, 0.364], ["La", 0.689, 0.3562, 0.2911], ["O", 0.1329, 0.6521, 0.8914], ["La", 0.9422, 0.3771, 0.7378], ["La", 0.8089, 0.9811, 0.7344], ["O", 0.6998, 0.967, 0.6535], ["La", 0.5725, 0.1359, 0.5818], ["La", 0.9381, 0.7736, 0.5265], ["O", 0.4108, 0.5304, 0.561], ["O", 0.8731, 0.3105, 0.2919], ["La", 0.1524, 0.0377, 0.628], ["O", 0.7769, 0.9541, 0.8352], ["O", 0.7898, 0.1073, 0.5028], ["La", 0.6036, 0.5062, 0.736], ["O", 0.0714, 0.4025, 0.4392], ["O", 0.3519, 0.1379, 0.57], ["O", 0.9198, 0.1438, 0.3801], ["N", 0.4114, 0.1617, 0.2821], ["O", 0.2422, 0.0809, 0.8838], ["O", 0.6105, 0.3511, 0.3742], ["O", 0.6346, 0.5908, 0.6474], ["O", 0.7473, 0.511, 0.5464], ["La", 0.1148, 0.7739, 0.7231], ["O", 0.3051, 0.9705, 0.6681], ["O", 0.5632, 0.1865, 0.4907], ["O", 0.1509, 0.5799, 0.5346], ["O", 0.9016, 0.3843, 0.8409], ["O", 0.0378, 0.9496, 0.4439], ["N", 0.3328, 0.7464, 0.2479], ["O", 0.3583, 0.8863, 0.768], ["O", 0.9779, 0.9936, 0.5588], ["O", 0.3955, 0.4725, 0.891], ["O", 0.9098, 0.9664, 0.2357], ["O", 0.0939, 0.8281, 0.8126], ["N", 0.5423, 0.5381, 0.2864], ["La", 0.2015, 0.2452, 0.7407], ["O", 0.1428, 0.5827, 0.7764], ["O", 0.0089, 0.2395, 0.6804], ["O", 0.0828, 0.2978, 0.5423], ["La", 0.0808, 0.3828, 0.3472], ["La", 0.169, 0.4552, 0.8473], ["La", 0.8822, 0.1268, 0.5965], ["N", 0.0409, 0.2268, 0.8098], ["La", 0.7588, 0.1514, 0.8521], ["La", 0.5005, 0.1125, 0.7301], ["La", 0.3862, 0.327, 0.3453], ["O", 0.9256, 0.6055, 0.4518], ["La", 0.3096, 0.8921, 0.8559], ["La", 0.011, 0.982, 0.8386], ["O", 0.6696, 0.6542, 0.4264], ["La", 0.6373, 0.7127, 0.8575], ["O", 0.2911, 0.3066, 0.6512], ["O", 0.149, 0.6448, 0.3458], ["O", 0.5285, 0.1206, 0.8531], ["O", 0.8543, 0.5605, 0.7405], ["O", 0.8585, 0.62, 0.3097], ["La", 0.9082, 0.6008, 0.8404], ["La", 0.1876, 0.4498, 0.6192], ["La", 0.6362, 0.4364, 0.4583], ["La", 0.1862, 0.7092, 0.4398], ["La", 0.8367, 0.5226, 0.6352], ["La", 0.3022, 0.4879, 0.4767], ["La", 0.5711, 0.9875, 0.4519], ["O", 0.0528, 0.5445, 0.6635], ["La", 0.8918, 0.7567, 0.3851], ["O", 0.8137, 0.5211, 0.2163], ["O", 0.3205, 0.4853, 0.377], ["O", 0.4904, 0.9132, 0.5538], ["O", 0.6541, 0.5088, 0.8322], ["La", 0.0586, 0.6435, 0.2642], ["La", 0.1561, 0.0784, 0.2433], ["O", 0.73, 0.1475, 0.7584], ["O", 0.5835, 0.9524, 0.3501], ["O", 0.6317, 0.732, 0.7615], ["O", 0.8232, 0.3068, 0.5922], ["H", 0.3555, 0.6699, 0.2583], ["H", 0.4692, 0.5016, 0.2554], ["H", 0.3847, 0.7839, 0.2122], ["H", 0.7908, 0.4689, 0.183], ["H", 0.3817, 0.4678, 0.9296], ["H", 0.3925, 0.7027, 0.8945], ["H", 0.1101, 0.6375, 0.9293], ["H", 0.2242, 0.0826, 0.922]]}, "definitions": "The barrier for holes is the channel's valence edge less the insulator's, and that for electrons is the insulator's conduction edge less the channel's. By our own rule, the glass's valence edge passes over one filled level for every 20 anions, which in oxides usually puts it 0.2 to 0.7 eV under the highest, and with nitrogen can put it further. Its conduction edge passes over up to as many empty levels that are spread over fewer than ten atoms.", "notes_on_the_results": {"why_null": "Most of this design's stacks have no gap, so charge can cross their interfaces and pin the line-up. The mean barriers are left null, as are those of each stack with no gap."}, "run_times": ["r²SCAN and HSE06 on the channel in our DFT code, 2 runs (3 to 12 atoms): 8 to 30 s each on 16 vCPUs (AMD EPYC, Intel Xeon).", "melt, quench and vibrations of the glass with PET-MAD, 6 runs (90 atoms): 1,530 to 3,086 s each on 4 vCPUs (AMD EPYC).", "r²SCAN relaxation of the glass in our DFT code, 6 runs (90 atoms): 169 to 448 s each on 16 vCPUs (AMD EPYC, Intel Xeon).", "levels of the glass in our DFT code, once with HSE06 and twice with dielectric-dependent PBE0, 6 runs (90 atoms): 265 to 980 s each on 16 vCPUs (AMD EPYC, Intel Xeon).", "melt and quench of the film with PET-MAD, 16 runs (109 atoms): 1,573 to 3,059 s each on 4 vCPUs (AMD EPYC).", "relaxation of the sheet on the film with PET-MAD and D3, 16 runs (145 atoms): 234 to 602 s each on 4 vCPUs (AMD EPYC).", "r²SCAN+rVV10 relaxation of the stack in our DFT code, 16 runs (145 atoms): 86 to 331 s each on 16 vCPUs (AMD EPYC, Intel Xeon)."]}